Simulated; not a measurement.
{"formula": "KNa5P2", "space_group": "Immm", "property": "relaxed structure and formation energy", "method": {"name": "r²SCAN+rVV10", "program": "dft"}, "notes": ["A learned potential took the relaxation's first steps, and DFT finished it. No distortion of lower symmetry was looked for, except any that an order of spins or orbitals brings, so the crystal may be unstable against one.", "The hull is built from a list of measured and predicted phases of these elements, in the same method. Most of those were relaxed by a learned potential and then loosely by DFT, which in a few left the potential's cell as it was.", "A label such as Na1 counts that element's sites, in the structure's order.", "The formation energy is relative to bcc K, bcc Na and black P (measured enthalpies usually start from red P or else from white P, which lies higher).", "Our list of phases has no other structure of this formula, so none was compared."], "caution": "Some of these results are doubtful; see the notes after them.", "structure": {"cell": {"a": 4.822, "b": 8.737, "c": 10.917}, "sites": [["K", "2a", 0, 0, 0], ["Na", "2d", 0.5, 0, 0.5], ["Na", "8l", 0, 0.1762, 0.3025], ["P", "4j", 0.5, 0, 0.2489]], "relaxed_in": "r²SCAN+rVV10", "before_relaxation": {"source": "a calculated one from the Alexandria database", "space_group": "Immm", "cell": {"a": 4.848, "b": 8.828, "c": 11.044}, "sites": [["K", "2a", 0, 0, 0], ["Na", "2d", 0.5, 0, 0.5], ["Na", "8l", 0, 0.1768, 0.305], ["P", "4j", 0.5, 0, 0.2491]]}}, "values": {"formation_energy_eV_per_atom": -0.39, "energy_above_hull_meV_per_atom": 63, "cohesive_energy_eV_per_atom": 2.1, "band_gap_eV": 0.28, "gap_is_direct": true, "least_direct_gap_eV": 0.28, "density_g_per_cm3": 1.56, "volume_Å3_per_atom": 28.75, "magnetic_order": "none", "dimensions_of_bonding": 3, "is_polar": false, "nearest_neighbours_Å": {"Na–P": 2.74, "K–P": 3.63}, "neighbours": {"K": "4 P at 3.63 Å and 4 Na at 3.64 Å", "Na1": "2 P at 2.74 Å (180° apart)", "Na2": "3 P (1 at 2.88 and 2 at 2.92 Å) [NaP₃, with angles of 111 and 119°]", "P": "7 Na (1 at 2.74, 2 at 2.88 and 4 at 2.92 Å) and 2 K at 3.63 Å"}, "shortest_distances_of_other_pairs_Å": {"Na–Na": 2.96}, "lowest_mixture_of_other_formulas": [{"formula": "Na3P", "space_group": "P6_3/mmc", "share_of_atoms": 0.75, "formation_energy_eV_per_atom": -0.464, "structure_is_from": "the Materials Project"}, {"formula": "K2NaP", "space_group": "P6_3/mmc", "share_of_atoms": 0.25, "formation_energy_eV_per_atom": -0.418, "structure_is_by_analogy": true}], "energy_above_that_mixture_meV_per_atom": 63}, "notes_on_the_results": {"notes": ["With a gap as narrow as this crystal's, r²SCAN+rVV10 can put the wrong valley lowest, as it does in Ge.", "Through its 2 P, Na1 shares corners with 12 Na (Na–P–Na 78 to 101°). Through its 3 P, Na2 shares edges with 3 Na, and corners with 12 Na (Na–P–Na 78 to 158°). That count leaves out K.", "The relaxed crystal is itself among the listed phases, one from Alexandria.", "No moments survive from a start with parallel spins.", "The band gap is direct, at Γ.", "In r²SCAN+rVV10, a gap as narrow as this crystal's is often half the real one, or less."], "on_the_method": {"known_error": "On compounds with a large volume per atom in our tests, it missed measured formation enthalpies by 0.06 eV per atom and volumes by 1.7% on average. Its competing phases and elements may have used any of our builds. Put on one zero, their energies agreed within 0.13 meV per atom in nine of ten, but about one magnetic run in fifty ended in another state."}}, "run_times": {"relaxation_and_ground_state": ["The learned potential PET-MAD, first guess at the structure, which DFT may not use (8 atoms): 10 s on 4 vCPUs (Intel Xeon).", "r²SCAN+rVV10 single point, 4 runs (8 atoms): from 8 s (45 k-points, light settings) to 14 s (192 k-points) on 4 vCPUs (Intel Xeon), summing to 43 s.", "r²SCAN+rVV10 relaxation (8 atoms, 80 k-points, 5 steps): 15 s on 4 vCPUs (Intel Xeon).", "r²SCAN+rVV10 single point with band energies (8 atoms, 135 k-points, bands at 117 k-points): 8 s on 16 vCPUs (Intel Xeon).", "r²SCAN+rVV10 single point with band energies (8 atoms, 135 k-points, bands at 11 k-points): 14 s on 4 vCPUs (Intel Xeon).", "Together these used 7.6 vCPU-minutes."]}}